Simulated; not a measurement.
{"formula": "YMg5Pt6", "space_group": "P2/m", "property": "orbital make-up of the electronic states", "method": {"name": "r²SCAN, with Löwdin's projections of the states", "program": "our DFT code", "known_error": "In our tests on 61 crystals, our DFT code and VASP agreed within 0.05 eV on a centre and 1 point on a share nine times in ten, but another choice of orbitals often changes a share by 10 to 60% of itself, and typically moves a centre by 0.1 eV, or by 0.3 for an early metal's d and 0.7 for a metal's p."}, "notes": ["Our DFT code projects the states on free atoms' orbitals, made orthogonal by Löwdin's method, and our own script averages over energy, so counts and shares are approximate.", "A shell's centre is the mean energy of the middle 80% of its filled states, over all its element's atoms, and its marks are the means around their 10% and 90% points. Its count includes its share of the bonds, so a formally empty shell has one too.", "Energies are from the Fermi level, and states are counted down to −12 eV, or −17 for Y 4d. A shell may have gaps between its marks, so its centre is a mean and needn't be a level. Weight in a distant band can pull a mark far out, and the centre too.", "Densities of states are of both spins, and are converged to about 5%, except beside narrow peaks and in dips. Those at the Fermi level are averaged over about 0.1 eV, so beside a steep edge they take in its tail.", "The d shell of Y is wide enough to take in part of the neighbours' states, so its weight in the filled states and at the Fermi level can be too high.", "These states are calculated without spin–orbit coupling, which would split Pt 5d."], "caution": "Some of these results are doubtful; see the notes after them.", "values": {"filled_shells": {"Y 4d": {"electrons_per_atom": 2.4, "centre_eV": -3.44, "lower_mark_eV": -5.5, "upper_mark_eV": -0.6}, "Pt 5d": {"electrons_per_atom": 9.3, "centre_eV": -3.43, "lower_mark_eV": -4.9, "upper_mark_eV": -2.0}}, "states_at_the_fermi_level_per_eV_per_atom": 0.24, "mean_states_per_eV_per_atom_in_ranges_from_the_fermi_level": {"−1.5 to 0 eV": 0.28, "−0.3 to 0 eV": 0.25, "0 to 0.3 eV": 0.25, "0 to 1.5 eV": 0.33}, "shares_at_the_fermi_level_percent": {"Pt 5d": 26, "Y 4d": 15, "the rest": 59}, "states_at_the_fermi_level_per_eV_per_atom_of_its_element": {"Y 4d": 0.45, "Pt 5d": 0.12}}, "structure": {"cell": {"a": 4.699, "b": 6.077, "c": 7.024, "beta": 99.59}, "sites": [["Y", "1a", 0, 0, 0], ["Mg", "1b", 0, 0.5, 0], ["Mg", "2m", 0.3465, 0, 0.6621], ["Mg", "2n", 0.3401, 0.5, 0.6702], ["Pt", "2j", 0.5, 0.2627, 0], ["Pt", "4o", 0.1637, 0.2584, 0.3417]], "relaxed_in": "r²SCAN", "starting_structure": "a calculated one from the Alexandria database"}, "ground_state": {"method": "r²SCAN", "program": "our DFT code", "energy_above_hull_meV_per_atom": 47, "magnetic_order": "none"}, "notes_on_the_results": {"notes": ["Within 1.5 eV of the Fermi level the density of states, per eV and atom and averaged over about 0.1 eV, is highest (0.40) at +1.45 eV. Within 1.5 eV of the Fermi level it is lowest (0.24) at the Fermi level.", "The rest of the states lies in shells that aren't named, such as most elements' outer s, or in no orbital, as between the atoms. At the Fermi level it is so large that the named shells are a poor description. Most metals' empty p shells aren't projected on, so their neighbours' counts and shares take in part of that weight.", "The remaining notes are on the crystal's structure and ground state.", "Started from a learned potential's guess instead, DFT relaxes the crystal into another form, with space group Cmmm and 16.44 Å³ per atom, which is 4 meV per atom lower."]}, "run_times": {"this_property": ["Our DFT code, r²SCAN single point with density of states (12 atoms, 240 k-points, 1,540-point k-mesh for the density of states): 47 s on 16 vCPUs (AMD EPYC)."]}}